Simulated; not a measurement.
{"formula": "C11H19Cl4N3O2Sn", "space_group": "P-1", "property": "relaxed structure and formation energy", "method": {"name": "r²SCAN+rVV10", "program": "dft", "known_error": "On molecular and organic crystals with hydrogen in our tests, none with a Hubbard U, it put 14 formation energies 0.1 eV per atom below their measured enthalpies, and made volumes 5% too small, on average. Its competing phases and elements may have used any of our builds. Put on one zero, their energies agreed within 0.13 meV per atom in nine of ten, but about one magnetic run in fifty ended in another state."}, "notes": ["The values with spin–orbit coupling rest on a further run, with no atom moved. All the others leave it out.", "The hull is built from a list of measured and predicted phases of these elements, in the same method. Most of those were relaxed by a learned potential and then loosely by DFT, which in a few left the potential's cell as it was.", "The formation energy leaves out zero-point energy, which matters with so much hydrogen, and in our tests those of compounds rich in N–H bonds lay 0.06 to 0.19 eV per atom below their measured enthalpies.", "The cohesive energy is relative to free atoms, and not to free molecules.", "An organic compound can lie far above the hull and still keep, since its bonds change only over high barriers.", "The groups are judged by their atoms' distances, and leave out bonds to metals.", "A label such as N1 counts that element's sites, in the structure's order.", "Our list of phases has no other structure of this formula, so none was compared.", "In a crystal of molecules, the gap in r²SCAN+rVV10 was typically 35 to 45% narrower than by G₀W₀ in our tests."], "values": {"formation_energy_eV_per_atom": -0.381, "energy_above_hull_meV_per_atom": 178, "cohesive_energy_eV_per_atom": 4.33, "band_gap_eV": 3.14, "gap_is_direct": true, "least_direct_gap_eV": 3.14, "density_g_per_cm3": 1.86, "volume_Å3_per_atom": 10.84, "magnetic_order": "none", "formation_energy_with_spin_orbit_eV_per_atom": -0.381, "band_gap_with_spin_orbit_eV": 3.14, "least_direct_gap_with_spin_orbit_eV": 3.14, "covalent_groups_of_non_metals_per_formula_unit": {"C5H3N2O2": 1, "C6H16N": 1}, "dimensions_of_bonding": 0, "is_polar": false, "nearest_neighbours_Å": {"N–H": 1.04, "H–C": 1.08, "C–O": 1.22, "N–C": 1.33, "Sn–O": 2.11, "Sn–Cl": 2.39}, "neighbours": {"N1": "2 C at 1.33 Å (120° apart) and 1 Sn at 2.26 Å", "N2": "2 C at 1.33 Å (117° apart)", "N3": "1 H at 1.04 Å and 3 C (1 at 1.50 and 2 at 1.51 Å)", "H1, H2, H3, H4, H5, H6, H7, H8, H9, H10, H11, H12, H13, H14, H15, H16, H17 and H19": "1 C at 1.08 to 1.09 Å", "H18": "1 N at 1.04 Å, facing 1 N at 1.94 Å (N–H···N 165°)", "Sn": "1 O at 2.11 Å, 1 N at 2.26 Å and 4 Cl at 2.39 to 2.44 Å [SnONCl₄ octahedron, angles 75 to 99°]", "C1": "1 N at 1.33 Å and 2 C at 1.39 and 1.50 Å", "C2": "2 O at 1.22 and 1.29 Å (125° apart) and 1 C at 1.50 Å", "C3, C5 and C9": "1 H at 1.08 Å, 1 N at 1.33 Å and 1 C at 1.39 Å (N–C–C 119 to 122°)", "C4, C10 and C11": "2 H at 1.09 Å (108 to 109° apart), 1 N at 1.50 to 1.51 Å and 1 C at 1.51 Å (N–C–C 112 to 113°)", "C6, C7 and C8": "3 H at 1.09 Å and 1 C at 1.51 Å", "O1": "1 C at 1.22 Å", "O2": "1 C at 1.29 Å and 1 Sn at 2.11 Å (C–O–Sn 119°)", "Cl1, Cl2, Cl3 and Cl4": "1 Sn at 2.39 to 2.44 Å"}, "lowest_mixture_of_other_formulas": [{"formula": "NH4Cl", "space_group": "P-43m", "share_of_atoms": 0.45, "formation_energy_eV_per_atom": -0.706, "structure_is_from": "the Materials Project"}, {"formula": "C", "share_of_atoms": 0.244}, {"formula": "CH4", "space_group": "I-43m", "share_of_atoms": 0.156, "formation_energy_eV_per_atom": -0.258, "structure_is_from": "the Materials Project"}, {"formula": "SnCl2·2H2O", "space_group": "P2_1/c", "share_of_atoms": 0.113, "formation_energy_eV_per_atom": -1.137, "structure_is_from": "the Materials Project"}, {"formula": "SnO2", "space_group": "P4_2/mnm", "share_of_atoms": 0.037, "formation_energy_eV_per_atom": -1.953, "structure_is_from": "the Materials Project"}], "energy_above_that_mixture_meV_per_atom": 178}, "structure": {"cell": {"a": 7.262, "b": 9.893, "c": 12.292, "alpha": 87.27, "beta": 80.63, "gamma": 84.7}, "sites": [["N", "2i", 0.0663, 0.2258, 0.1111], ["N", "2i", 0.3317, 0.221, 0.9239], ["N", "2i", 0.4088, 0.7555, 0.2866], ["H", "2i", 0.0993, 0.5613, 0.1961], ["H", "2i", 0.1317, 0.1431, 0.8466], ["H", "2i", 0.1406, 0.7973, 0.245], ["H", "2i", 0.1525, 0.6827, 0.3597], ["H", "2i", 0.1653, 0.8938, 0.4452], ["H", "2i", 0.2135, 0.3125, 0.7054], ["H", "2i", 0.2452, 0.3768, 0.5684], ["H", "2i", 0.2664, 0.2915, 0.1936], ["H", "2i", 0.2711, 0.047, 0.4296], ["H", "2i", 0.303, 0.6207, 0.1169], ["H", "2i", 0.2981, 0.2019, 0.5947], ["H", "2i", 0.3212, 0.5042, 0.2294], ["H", "2i", 0.3237, 0.9554, 0.2463], ["H", "2i", 0.3856, 0.9026, 0.4871], ["H", "2i", 0.4085, 0.6761, 0.4476], ["H", "2i", 0.4597, 0.0656, 0.7049], ["H", "2i", 0.5058, 0.2937, 0.0216], ["H", "2i", 0.4936, 0.7474, 0.2098], ["H", "2i", 0.5011, 0.4385, 0.6582], ["Sn", "2i", 0.1923, 0.7531, 0.7586], ["C", "2i", 0.0266, 0.184, 0.0165], ["C", "2i", 0.167, 0.8591, 0.9823], ["C", "2i", 0.1622, 0.1803, 0.9227], ["C", "2i", 0.2202, 0.7097, 0.2766], ["C", "2i", 0.2367, 0.2614, 0.1151], ["C", "2i", 0.2384, 0.592, 0.2003], ["C", "2i", 0.2997, 0.9372, 0.4246], ["C", "2i", 0.3032, 0.3028, 0.6252], ["C", "2i", 0.3688, 0.2604, 0.0194], ["C", "2i", 0.3971, 0.9048, 0.3096], ["C", "2i", 0.5004, 0.3349, 0.6318], ["O", "2i", 0.208, 0.9024, 0.0661], ["O", "2i", 0.2786, 0.8487, 0.889], ["Cl", "2i", 0.0361, 0.6509, 0.6302], ["Cl", "2i", 0.1047, 0.9778, 0.6901], ["Cl", "2i", 0.2504, 0.5389, 0.8601], ["Cl", "2i", 0.5042, 0.7362, 0.6584]], "relaxed_in": "r²SCAN+rVV10", "before_relaxation": {"source": "a measured one from the Crystallography Open Database", "space_group": "P-1", "cell": {"a": 7.45, "b": 9.975, "c": 12.373, "alpha": 86.49, "beta": 80.12, "gamma": 83.82}, "sites": [["N", "2i", 0.0661, 0.2266, 0.1125], ["N", "2i", 0.3334, 0.2172, 0.9264], ["N", "2i", 0.4119, 0.7575, 0.2879], ["H", "2i", 0.1237, 0.5656, 0.2053], ["H", "2i", 0.1397, 0.1501, 0.8592], ["H", "2i", 0.1523, 0.7884, 0.2489], ["H", "2i", 0.1642, 0.6882, 0.3541], ["H", "2i", 0.1745, 0.916, 0.4319], ["H", "2i", 0.2288, 0.3151, 0.6966], ["H", "2i", 0.2565, 0.361, 0.5691], ["H", "2i", 0.2638, 0.2844, 0.1837], ["H", "2i", 0.2961, 0.0392, 0.4299], ["H", "2i", 0.3048, 0.6173, 0.1332], ["H", "2i", 0.3084, 0.207, 0.6057], ["H", "2i", 0.3199, 0.5171, 0.238], ["H", "2i", 0.3327, 0.9571, 0.253], ["H", "2i", 0.3648, 0.8933, 0.477], ["H", "2i", 0.4266, 0.6779, 0.4436], ["H", "2i", 0.4769, 0.0646, 0.7021], ["H", "2i", 0.4846, 0.2789, 0.0264], ["H", "2i", 0.485, 0.751, 0.221], ["H", "2i", 0.4943, 0.4272, 0.6495], ["Sn", "2i", 0.1892, 0.7511, 0.7598], ["C", "2i", 0.0317, 0.1861, 0.0175], ["C", "2i", 0.1581, 0.8534, 0.9823], ["C", "2i", 0.1667, 0.1807, 0.9252], ["C", "2i", 0.2278, 0.7126, 0.2796], ["C", "2i", 0.2345, 0.2587, 0.1166], ["C", "2i", 0.2456, 0.5925, 0.2077], ["C", "2i", 0.2997, 0.9418, 0.4218], ["C", "2i", 0.3062, 0.3011, 0.6249], ["C", "2i", 0.3662, 0.2544, 0.0224], ["C", "2i", 0.3981, 0.9063, 0.3082], ["C", "2i", 0.498, 0.3321, 0.6301], ["O", "2i", 0.1953, 0.8964, 0.0649], ["O", "2i", 0.2708, 0.8391, 0.8903], ["Cl", "2i", 0.0393, 0.6583, 0.6314], ["Cl", "2i", 0.1093, 0.9758, 0.6936], ["Cl", "2i", 0.2397, 0.5363, 0.8564], ["Cl", "2i", 0.4932, 0.7341, 0.6621]]}}, "measured": ["Measured at 100 K: a = 7.450 Å, b = 9.975 Å, c = 12.373 Å, α = 86.49°, β = 80.12° and γ = 83.82° (Najafi et al., Acta Crystallographica E, 2011; COD 2230455). The relaxed volume is 3.6% smaller. In the measured cell, the relaxed fractional coordinates put every atom but H within 0.13 Å of its measured place, and every H within 0.28 Å. A measured place of H is often rough, above all where it was found with X-rays, which hardly see H and put it too near the atom that it is bonded to."], "notes_on_the_results": {"notes": ["DFT reaches this structure both by itself and after a learned potential has taken the relaxation's first steps. No distortion of lower symmetry was looked for, except any that an order of spins or orbitals brings, so the crystal may be unstable against one.", "The strongest bonds, judged by their lengths, form separate C₆H₁₆N and SnC₅O₂N₂H₃Cl₄ groups, and the shortest contact between those is N–H at 1.94 Å. Between atoms other than H it is N–N at 2.96 Å.", "The formation energy is relative to N₂ molecules, H₂ molecules, grey Sn, graphite, O₂ molecules and Cl₂ molecules.", "No moments survive from a start with parallel spins.", "The band gap is direct, at the zone-boundary point k = (0, 0, 0.5). The conduction bands are as low at Γ, to within 0.01 eV. Here k is in the reciprocal axes of the conventional cell."]}, "run_times": {"relaxation_and_ground_state": ["The learned potential PET-MAD, first guess at the structure, which DFT may not use (80 atoms): 51 s on 4 vCPUs (AMD EPYC).", "r²SCAN+rVV10 single point, 3 runs (80 atoms): from 11 s (8 k-points) to 23 s (12 k-points, spin-polarised) on 16 vCPUs (Intel Xeon), summing to 52 s.", "r²SCAN+rVV10 relaxation, 4 runs (80 atoms): from 31 s (8 k-points, 6 steps) to 74 s (12 k-points, 12 steps) on 16 vCPUs (Intel Xeon), summing to 3.2 min.", "r²SCAN+rVV10 single point with band energies, 2 runs (80 atoms, 12 k-points): 58 s (bands at 36 k-points) and 67 s (bands at 83 k-points) on 16 vCPUs (Intel Xeon).", "r²SCAN+rVV10+SOC single point with band energies (80 atoms, 8 k-points, bands at 13 k-points): 28 s on 16 vCPUs (AMD EPYC).", "Together these used 1.8 vCPU-hours."]}}